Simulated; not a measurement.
{"formula": "Ir2HfAl", "space_group": "I4/mmm", "property": "electron–phonon coupling and superconductivity", "method": {"name": "Harmonic phonons and their coupling to the electrons by linear response in r²SCAN, without spin–orbit coupling, and then the isotropic Eliashberg equations, with an assumed μ* of 0.13, the conventional value (arXiv:cond-mat/9604124), which we take at the phonons' root mean square energy", "program": "dft", "known_error": "In our tests on 39 superconductors it gave 0.3 to 5.5 times the measured transition temperature, and typically 1.3 times, on 20 its λ was typically 1.5 times the value inferred from experiment, and a few metals that hardly superconduct, or don't, got transitions of up to 12 K."}, "notes": ["The mesh of phonons stands for a supercell 13 Å wide. The electrons' smearing of 0.4 eV, with which the phonons were calculated, can hide a weak charge-density wave. For the sums over the Fermi surface, the phonons and their coupling were interpolated onto a much denser mesh.", "Spin–orbit coupling is left out, which may matter with Ir.", "A transition temperature of zero means that none was found down to 0.1 K."], "caution": "Some of these results are doubtful; see the notes after them.", "structure": {"cell": {"a": 4.226, "c": 6.963}, "sites": [["Ir", "4d", 0, 0.5, 0.25], ["Hf", "2a", 0, 0, 0], ["Al", "2b", 0, 0, 0.5]], "relaxed_in": "r²SCAN", "starting_structure": "a calculated one from the Open Quantum Materials Database"}, "values": {"electron_phonon_coupling_lambda": 0.24, "lambda_by_the_element_that_moves": {"Ir": 0.15, "Hf": 0.07, "Al": 0.03}, "three_lowest_branches_share_of_lambda_percent": 69, "most_strongly_coupled_share_of_the_zone_that_gives_half_of_lambda_percent": 24, "superconducting_temperature_K": 0.0, "superconducting_temperature_at_other_mu_star_K": {"0.10": 0, "0.16": 0}, "superconducting_temperature_anisotropic_K": 0.0, "sommerfeld_coefficient_with_phonon_enhancement_mJ_per_K2_per_mol_of_formula_units": 2.1, "states_of_both_spins_at_fermi_level_per_eV_per_atom": 0.18, "plasma_energy_eV": 5.3, "root_mean_square_fermi_speed_1e6_m_per_s": 0.97, "coupling_weighted_logarithmic_mean_phonon_energy_meV": 11, "coupling_weighted_root_mean_square_phonon_energy_meV": 16, "lambda_times_mean_square_phonon_energy_meV2": 64, "phonon_energy_below_which_half_of_lambda_lies_meV": 9.5, "highest_phonon_energy_meV": 42}, "ground_state": {"method": "r²SCAN", "program": "dft", "energy_above_hull_meV_per_atom": 0, "magnetic_order": "none"}, "notes_on_the_results": {"notes": ["With an eighth of the points on the mesh for the Fermi surface, λ comes out 1% lower. The full mesh's density of states is within 3% of the converged one. The phonons' own mesh wasn't refined. The phonons were calculated directly at none of the wavevectors that would double the primitive cell, so an instability there could be missed."]}, "run_times": {"this_property": ["r²SCAN single point (4 atoms, 144 k-points): 5 s on 4 vCPUs (Intel Xeon).", "r²SCAN relaxation (4 atoms, 600 k-points, 3 steps): 9 s on 4 vCPUs (Intel Xeon).", "r²SCAN relaxation (4 atoms, 3,456 k-points, 2 steps): 13 s on 16 vCPUs (Intel Xeon).", "r²SCAN DFPT electron–phonon coupling with its ground state, Boltzmann resistivity and Eliashberg equations (4 atoms, 9×9×9 k-mesh, 3×3×3 q-mesh, 20×20×20 fine k- and q-mesh): 24 min on 16 vCPUs (Intel Xeon).", "Together these used 6.4 vCPU-hours."]}}